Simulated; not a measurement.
{"title": "Co-reactant's ligand exchange, on β-Si₃N₄(0001) with 6.0 NH₂ and 6.0 NH per nm²: first TaCl₅ binds at N–H and loses Cl as HCl; and in this step N₂H₄ replaces the grafted group's Cl with NHNH₂, releasing HCl", "sort": "co-reactant's ligand exchange", "process": "Steps of this sort occur in a co-reactant's half-cycle of atomic layer deposition. These molecules and this surface are one of many combinations that were calculated for comparison, and need not be a working process.", "equation": "N–TaCl₄* + N₂H₄ → N–TaCl₃(NHNH₂)* + HCl", "notation": "A star marks what is bound to the surface. The atoms before a grafted atom count the surface's hydrogens that its ligands have taken, and it may be bonded to more.", "surface": "β-Si₃N₄(0001) with 6.0 NH₂ and 6.0 NH per nm², carrying the product of N–H* + TaCl₅ → N–TaCl₄* + HCl. Its Ta atom is bonded to one N of the face's own. Beyond those equations, a proton has moved between the face's own groups, making an NH₂ bonded to two Si", "molecules": ["TaCl₅, tantalum pentachloride", "N₂H₄, hydrazine", "HCl, hydrogen chloride"], "series": [{"series": "on several surfaces: first TaCl₅ binds at X–H and loses Cl as HCl; and in this step N₂H₄ replaces the grafted group's Cl with NHNH₂, releasing HCl", "what_changes": "the surface", "here": "β-Si₃N₄(0001) with 6.0 NH₂ and 6.0 NH per nm²"}, {"series": "on β-Si₃N₄(0001) with 6.0 NH₂ and 6.0 NH per nm²: first MCl₅ binds at N–H and loses Cl as HCl; and in this step N₂H₄ replaces the grafted group's Cl with NHNH₂, releasing HCl", "what_changes": "the central atom M", "here": "Ta"}, {"series": "on β-Si₃N₄(0001) with 6.0 NH₂ and 6.0 NH per nm²: first TaL₅ binds at N–H and loses L as HL; and in this step N₂H₄ replaces the grafted group's L with NHNH₂, releasing HL", "what_changes": "the ligand L", "here": "Cl"}, {"series": "on β-Si₃N₄(0001) with 6.0 NH₂ and 6.0 NH per nm²: first TaCl₅ binds at N–H and loses Cl as HCl; and in this step HY replaces the grafted group's Cl with Y, releasing HCl", "what_changes": "the molecule HY", "here": "N₂H₄"}], "method": {"slab": "The slab was cut from the bulk crystal, with five atomic planes. Its lowest layers are held at the bulk's places, and their cut bonds are capped with H. Its top was annealed with the learned potential PET-MAD-S 1.6, and r²SCAN+rVV10 then chose among several forms. The cell has r²SCAN+rVV10's own lattice constants. The crystal's own narrow channels run straight through the slab, to its held back. For this record DFT relaxed all but the 60 held atoms of the slab's 163 (TaSi₄₅N₆₉H₄₄Cl₄), in a periodic cell of 13.16 by 13.16 Å at 120° (1.50 nm²) that is 27.5 Å high. Any DFT that went into making the slab beforehand, as for its lattice constants, was done in our DFT code, another plane-wave PAW code.", "dft": "Plane-wave PAW DFT in VASP 6.6.1, with a cutoff of 500 eV, the Γ point alone, Gaussian smearing of 0.01 eV and a dipole correction. Each gas is one molecule in a box, at the same cutoff. The PAW datasets are VASP's Cl_h, H_GW, N_GW_new, Si and Ta_sv_GW, whose projectors are applied in real space on slabs. Structures were converged on r²SCAN+rVV10's own forces, to 0.03 eV/Å unless a doubt says otherwise, by our optimiser, in which a learned potential only chooses the next point. Each energy is then a single point from a fresh start, with its total moment held at a whole number. Where a closed shell on a slab had orbitals that polarise easily, or a narrow gap, a start with opposed moments was tried too, and a triplet if that won, if the gap was narrow or, in r²SCAN+rVV10, if one atom had filled and empty levels close together. A molecule with a small gap was tried at other total moments. Other methods began from r²SCAN+rVV10's moments, and on a slab kept an open shell's total. The lowest state is given, and that search can miss a lower one. The values in HSE06-D3(BJ), rev-vdW-DF2 and RPBE are such single points on r²SCAN+rVV10's structures, and not those methods' own minima or saddles. RPBE has no dispersion term, so can put a state that dispersion binds, as it does a large adsorbed molecule, far too high. Short launches in RPBE start each run, seed its spins, and print the charges of r²SCAN+rVV10's orbitals, which they then hold still. Their energies and forces, of which VASP can warn, aren't used.", "search": "Paths were searched with the potential PET-MAD (PET-MAD-S 1.6, learned from r²SCAN without spin), with D3(BJ) added. From 16 choices of reacting atoms it relaxed 224 poses with the bonds half made, tried to climb from 32 of them to saddles, and drove the bonds from 20 other starts, and found 43 paths, repeats included. The choices were of these sorts: at the grafted Ta, with the molecule's hydrogen going straight to the Cl; at the grafted Ta, with the proton brought to an NH bonded to two Si; at the grafted Ta, with the proton brought to an NH₂ bonded to one Si. A second learned potential made 174 further searches for saddles and relaxed 200 poses of the adsorbed gas. 7 of the lowest paths were then tried in DFT. The record gives one that runs downhill from the gas if there is one, and otherwise the lowest, preferring those without side reactions. Each saddle has a negative curvature in DFT, and was followed down on both sides. A lower path, or another reaction altogether, may exist. Any barrier between the gas and the path's start wasn't searched for in DFT.", "clusters": "A value “on a cluster” is the slab's in HSE06-D3(BJ), plus the named method's less HSE06-D3(BJ)'s on H15Cl4N6Si3Ta, which is cut from each structure around the reacting atoms, with H on its 7 cut bonds. A gas is its own cluster. Those runs are PySCF's, all-electron and scalar-relativistic (X2C), with density fitting and no counterpoise correction. The functionals are in x2c-TZVPPall with added diffuse functions, and the VV10 and rVV10 terms are evaluated on densities that were converged without them. Whatever the cluster leaves out, such as most of a molecule's binding by dispersion, stays the hybrid's. As a test of the cut, the change from r²SCAN+rVV10 to HSE06-D3(BJ) in the barrier differs by 0.01 eV between cluster and slab, or 1% of that value. In six other cases, ωB97M-V's values on a cluster lay a mean 0.07 eV (6%) from its values on the whole slab in our DFT code, mostly binding more, and 0.19 eV (25%) for one adsorption.", "zero_point_terms": "They are harmonic, from the vibrations of 18 atoms at and around the reacting bonds, with all the others held. Each is for r²SCAN+rVV10's own states, and needn't suit a method whose value is between others. DFT's are from central differences of 0.03 Å, which soften the turning of an X–H, so that a free H₂'s or HF's reads up to about 200i cm⁻¹. "}, "known_errors": ["This sort of step missed our check against measurements. Against 4 measured apparent activation energies, of silanes with silica's OH and of water with Al–CH₃, with zero-point terms added, r²SCAN+rVV10 was off by 0.27 eV on average (31% of their mean size), and too low in 2. On the same structures the error was 0.26 eV (30%) in HSE06-D3(BJ), 0.28 eV (33%) in rev-vdW-DF2, 0.48 eV (56%) in RPBE. Of 5 differences over 0.3 eV between those cases, r²SCAN+rVV10 had the right sign in 3, and was off by 0.45 eV (55%) on average. One reference was measured in supercritical CO₂, and one is our slope through two measured rates. No barrier of a metal precursor, or on a nitride, was checked. As a rough test of energies, one molecule's ligand exchanges in r²SCAN+rVV10 released this share of a whole cycle's measured heat, which includes the film's condensation: 72% for Al₂O₃. These checks, and any counts of repeated searches, are from calculations in our DFT code, another code. On our DFT code's structures for 81 cases, VASP's barriers and energies differed from that code's by a mean 0.016 eV in r²SCAN+rVV10 (1.4% of their mean size), by 0.009 eV or less in HSE06-D3(BJ) and RPBE (under 1%), and by 0.031 eV in rev-vdW-DF2 (3%). In the 38 quickest of 64 cases that were repeated whole, r²SCAN+rVV10's values differed by a median 0.013 eV (1%). But three of those searches ended with another path or site, and had values up to fourfold, or 1.5 eV, apart.", "In 97 random steps of this kind, searched with one potential, a second search with twice the tries found a path more than 0.1 eV lower, or one with no barrier, in 16, where barriers averaged 0.9 eV. Three slower ones hadn't ended, and neither search can find a mechanism that wasn't among its routes.", "In our DFT code, a finer k-mesh moved barriers and reaction energies by under 0.01 eV on average (under 1%), and by 0.17 eV at most.", "Energies are electronic ones, extrapolated to no smearing, with no zero-point, thermal or entropy terms and no spin–orbit coupling. They hold for this slab and coverage, and the slab's size wasn't varied for this case."], "doubts": ["Some of these results are doubtful; see the notes after them."], "reacting_bonds": {"site_and_mechanism": "at the grafted Ta, with the proton brought to an NH₂ bonded to one Si", "bonds_to_form": ["Ta159–N164"], "bonds_to_break": ["N164–H166", "Ta159–Cl161"], "pairs_that_the_search_drew_together": ["H166–Cl161", "H166–N150"]}, "outcome": "Two saddles were found on the path. The path's largest rise is from the adsorbed complex to the products apart.", "values": [{"quantity": "barrier", "definition": "The energy of saddle 2 less that of the adsorbed complex. It's the path's largest rise from a minimum to a later saddle. The path itself starts 0.44 eV above the latter, and no barrier between those two was calculated. In RPBE, another of the path's saddles or minima gives a larger value, which is the one given.", "eV": {"r²SCAN+rVV10": 1.21, "HSE06-D3(BJ)": 1.27, "rev-vdW-DF2": 1.15, "RPBE": 1.37, "ωB97M-V on a cluster": 1.42}, "agreement": "The slab's 3 methods with dispersion span 0.12 eV, or 10% of r²SCAN+rVV10's value.", "zero_point_term_to_add_eV": {"r²SCAN+rVV10": -0.06}}, {"quantity": "saddle's energy from the gas", "definition": "The energy of saddle 2 less that of the reactants apart. It's negative where the saddle lies below the gas's level. In RPBE, another of the path's saddles or minima gives a larger value, which is the one given.", "eV": {"r²SCAN+rVV10": 0.19, "HSE06-D3(BJ)": 0.36, "rev-vdW-DF2": 0.24, "RPBE": 0.99, "ωB97M-V on a cluster": 0.43}, "agreement": "The slab's 3 methods with dispersion agree on the sign, and span 0.17 eV, or 89% of r²SCAN+rVV10's value. RPBE, without dispersion, has the same sign as r²SCAN+rVV10.", "zero_point_term_to_add_eV": {"r²SCAN+rVV10": 0.02}}, {"quantity": "reverse barrier", "definition": "The energy of saddle 1 less that of intermediate 1. It's the largest such rise on the way back from the path's end.", "eV": {"r²SCAN+rVV10": 0.41, "HSE06-D3(BJ)": 0.46, "rev-vdW-DF2": 0.41, "RPBE": 0.52, "ωB97M-V on a cluster": 0.52}, "agreement": "The slab's 3 methods with dispersion span 0.05 eV, or 12% of r²SCAN+rVV10's value.", "zero_point_term_to_add_eV": {"r²SCAN+rVV10": -0.1}}, {"quantity": "largest rise", "definition": "Each method's own largest rise from one state to a later one, between the reactants and the products, among the states that it calculated. In r²SCAN+rVV10 it's from the adsorbed complex to the products apart.", "eV": {"r²SCAN+rVV10": 2.15, "HSE06-D3(BJ)": 2.18, "rev-vdW-DF2": 1.98, "RPBE": 1.59, "ωB97M-V on a cluster": 2.26}, "agreement": "The slab's 3 methods with dispersion span 0.20 eV, or 9% of r²SCAN+rVV10's value.", "zero_point_term_to_add_eV": {"r²SCAN+rVV10": -0.24}}, {"quantity": "adsorption energy", "definition": "The energy of the adsorbed complex less that of the reactants apart. It's negative where the gas binds, before it reacts. Only places near the reacting sites were searched.", "eV": {"r²SCAN+rVV10": -1.03, "HSE06-D3(BJ)": -0.91, "rev-vdW-DF2": -0.92, "RPBE": -0.37, "ωB97M-V on a cluster": -0.99}, "agreement": "The slab's 3 methods with dispersion agree on the sign, and span 0.12 eV, or 12% of r²SCAN+rVV10's value. RPBE, without dispersion, has the same sign as r²SCAN+rVV10.", "zero_point_term_to_add_eV": {"r²SCAN+rVV10": 0.08}}, {"quantity": "reaction energy", "definition": "The energy of the products apart less that of the reactants apart. It's negative where the step releases energy. The surface after was relaxed from this path's end, and may not be in its lowest form.", "eV": {"r²SCAN+rVV10": 1.12, "HSE06-D3(BJ)": 1.26, "rev-vdW-DF2": 1.06, "RPBE": 1.21, "ωB97M-V on a cluster": 1.28}, "agreement": "The slab's 3 methods with dispersion agree on the sign, and span 0.20 eV, or 18% of r²SCAN+rVV10's value. RPBE, without dispersion, has the same sign as r²SCAN+rVV10.", "zero_point_term_to_add_eV": {"r²SCAN+rVV10": -0.15}}, {"quantity": "reaction energy to the lowest product found", "definition": "The same equation's energy, to the lowest product of a separate search over sites and conformers, which a learned potential proposed and DFT relaxed. No path to that product was calculated. This case's series take this value. Its route or site, before it relaxed: at the grafted Ta, with the proton brought to an NH bonded to two Si. In it N101 is bonded to H125, Si65 and Si89; Ta159 is bonded to N134, N164, N165, Cl162, Cl160 and Cl161; N164 is bonded to H167, N165 and Ta159.", "eV": {"r²SCAN+rVV10": 0.47, "HSE06-D3(BJ)": 0.53, "rev-vdW-DF2": 0.44, "RPBE": 0.64}, "agreement": "The slab's 3 methods with dispersion agree on the sign, and span 0.09 eV, or 19% of r²SCAN+rVV10's value. RPBE, without dispersion, has the same sign as r²SCAN+rVV10."}, {"quantity": "reaction energy before anything leaves", "definition": "The energy of the path's end less that of the reactants apart. At the path's end the acid is a salt, with its proton on N150, 1.9 Å from the halide.", "eV": {"r²SCAN+rVV10": 0.14, "HSE06-D3(BJ)": 0.29, "rev-vdW-DF2": 0.17, "RPBE": 0.81, "ωB97M-V on a cluster": 0.39}, "agreement": "The slab's 3 methods with dispersion agree on the sign, and span 0.15 eV, or 107% of r²SCAN+rVV10's value. RPBE, without dispersion, has the same sign as r²SCAN+rVV10.", "zero_point_term_to_add_eV": {"r²SCAN+rVV10": 0.02}}, {"quantity": "desorption energy of what leaves", "definition": "The energy of the products apart less that of the path's end. It includes the surface's relaxation afterwards, and no barrier to it was searched for. At the path's end the acid is a salt, with its proton on N150, 1.9 Å from the halide.", "eV": {"HSE06-D3(BJ)": 0.97, "rev-vdW-DF2": 0.89, "RPBE": 0.4, "ωB97M-V on a cluster": 0.88}, "zero_point_term_to_add_eV": {"r²SCAN+rVV10": -0.18}}], "rate_constants": {"about": "log₁₀ of rates in s⁻¹ over one saddle at one site, by harmonic transition-state theory. Each takes its method's energies, and r²SCAN+rVV10's quantum vibrations of the atoms that the zero-point terms cover, with those under 50 cm⁻¹ raised to that. The spread is that of the methods with dispersion. It isn't the whole error, since tunnelling, other paths, anharmonic motion and the other atoms' entropy are left out. None is given where a barrier is too low for the theory, or from a molecule that the method binds by under 3kT. They haven't been checked against measurements, and aren't rates of growth or etching.", "tables": [{"of": "From the gas over saddle 2. It's for a free site and an ideal gas at 1 Torr, and holds while adsorbed molecules mostly desorb again. None is given where they would mostly fill the site. In RPBE another saddle or minimum gives a larger rise, so there the step is probably slower. The products lie above this saddle, so the whole step can be far slower.", "rates": [{"celsius": 200, "log10_per_second": {"r²SCAN+rVV10": -1.5, "HSE06-D3(BJ)": -3.3, "rev-vdW-DF2": -2.0, "RPBE": -9.3, "ωB97M-V on a cluster": -4.1}, "spread_in_decades": 2.6}, {"celsius": 300, "log10_per_second": {"r²SCAN+rVV10": -1.1, "HSE06-D3(BJ)": -2.6, "rev-vdW-DF2": -1.5, "RPBE": -7.5, "ωB97M-V on a cluster": -3.3}, "spread_in_decades": 2.2}, {"celsius": 400, "log10_per_second": {"r²SCAN+rVV10": -0.8, "HSE06-D3(BJ)": -2.1, "rev-vdW-DF2": -1.2, "RPBE": -6.3, "ωB97M-V on a cluster": -2.6}, "spread_in_decades": 1.8}]}, {"of": "From the adsorbed complex over saddle 2. The molecule can desorb instead, so this doesn't rank gases by how readily they react. In RPBE another saddle or minimum gives a larger rise, so there the step is probably slower. The products lie above this saddle, so the whole step can be far slower.", "rates": [{"celsius": 100, "log10_per_second": {"r²SCAN+rVV10": -3.7, "HSE06-D3(BJ)": -4.5, "rev-vdW-DF2": -2.8, "RPBE": -4.7, "ωB97M-V on a cluster": -6.4}, "spread_in_decades": 3.6}, {"celsius": 200, "log10_per_second": {"r²SCAN+rVV10": -0.4, "HSE06-D3(BJ)": -1.1, "rev-vdW-DF2": 0.2, "RPBE": -1.3, "ωB97M-V on a cluster": -2.6}, "spread_in_decades": 2.8}, {"celsius": 300, "log10_per_second": {"r²SCAN+rVV10": 1.7, "HSE06-D3(BJ)": 1.2, "rev-vdW-DF2": 2.2, "RPBE": 1.0, "ωB97M-V on a cluster": -0.1}, "spread_in_decades": 2.3}, {"celsius": 400, "log10_per_second": {"r²SCAN+rVV10": 3.2, "HSE06-D3(BJ)": 2.7, "rev-vdW-DF2": 3.6, "RPBE": 2.6, "ωB97M-V on a cluster": 1.6}, "spread_in_decades": 2.0}]}, {"of": "Backwards from intermediate 1 over saddle 1. The molecule can desorb instead, so this doesn't rank gases by how readily they react.", "rates": [{"celsius": 100, "log10_per_second": {"r²SCAN+rVV10": 8.3, "HSE06-D3(BJ)": 7.7, "rev-vdW-DF2": 8.3, "RPBE": 6.9, "ωB97M-V on a cluster": 6.7}, "spread_in_decades": 1.6}, {"celsius": 200, "log10_per_second": {"r²SCAN+rVV10": 9.2, "HSE06-D3(BJ)": 8.7, "rev-vdW-DF2": 9.2, "RPBE": 8.1, "ωB97M-V on a cluster": 8.0}, "spread_in_decades": 1.2}, {"celsius": 300, "log10_per_second": {"r²SCAN+rVV10": 9.8, "HSE06-D3(BJ)": 9.4, "rev-vdW-DF2": 9.8, "RPBE": 8.9, "ωB97M-V on a cluster": 8.8}, "spread_in_decades": 1.0}, {"celsius": 400, "log10_per_second": {"r²SCAN+rVV10": 10.2, "HSE06-D3(BJ)": 9.9, "rev-vdW-DF2": 10.2, "RPBE": 9.4, "ωB97M-V on a cluster": 9.4}, "spread_in_decades": 0.8}]}]}, "notes": ["HSE06-D3(BJ)'s exact exchange is on VASP's coarser grid (PRECFOCK = Fast). "], "states": {"about": "All of these are r²SCAN+rVV10's, unless a key names another method. An atom's number is its place in the cell, and a bonded neighbour is any atom within about 1.3 times the sum of the covalent radii, which at a saddle can be a mere contact. Energies count from the surface before the step, with any arriving gas far away. An imaginary wavenumber is from DFT's curvature along a direction that the optimiser's model gave, so its size is roughly a lower limit. Stiff vibrations are the harmonic ones above 1300 cm⁻¹, of the atoms around the reacting bonds alone. A slab's gap and edges are those of the whole thin slab at its k-points, surface states and underside included, so they aren't the material's own. Where a molecule has no bound empty level, its LUMO is a state of its box. The dipole is the whole cell's, and is positive where its positive end is on top. Bader's charges are from VASP's smooth valence density, in basins that critic2 found, and in tests lay up to 0.23 e from those of our DFT code (about 6% of Si's, and 10% of H's). ", "in_order": [{"state": "the surface before the step", "is": "a minimum", "lengths_Å": {"Ta159–Cl161": 2.38}, "stiff_vibrations_per_cm": [1537, 3005, 3484, 3569], "bonded_neighbours_Å": {"N150": "H156 1.01, H153 1.01, Si91 1.70", "Ta159": "N134 1.79, Cl162 2.35, Cl163 2.36, Cl160 2.37, Cl161 2.38", "Cl161": "Ta159 2.38"}, "bader_charges_e": {"N150": -1.71, "Ta159": 2.48, "Cl161": -0.64}, "gap_eV": {"r²SCAN+rVV10": 2.48, "HSE06-D3(BJ)": 3.42}, "band_edges_from_the_vacuum_eV": {"r²SCAN+rVV10": {"highest_filled": -5.93, "lowest_empty": -3.45}, "HSE06-D3(BJ)": {"highest_filled": -6.55, "lowest_empty": -3.12}}, "dipole_e_Å": -0.65}, {"state": "the arriving gas", "is": "a molecule of N₂H₄", "lengths_Å": {"N164–H166": 1.02}, "stiff_vibrations_per_cm": [1328, 1666, 1680, 3418, 3430, 3524, 3530], "bonded_neighbours_Å": {"N164": "H167 1.01, H166 1.02, N165 1.43", "H166": "N164 1.02"}, "bader_charges_e": {"N164": -0.81, "H166": 0.4}, "homo_lumo_gap_eV": {"r²SCAN+rVV10": 5.76, "HSE06-D3(BJ)": 6.31}}, {"state": "the adsorbed complex", "is": "a minimum off the path, the lowest that was found with the gas whole, which may lie at another site", "energy_eV": -1.03, "lengths_Å": {"N164–H166": 1.02, "N164–Ta159": 2.45, "H166–Ta159": 2.92}, "bonded_neighbours_Å": {"Ta159": "N134 1.82, N164 2.45, Cl162 2.38, Cl163 2.39, Cl160 2.41, Cl161 2.41", "N164": "H166 1.02, H167 1.02, N165 1.46, Ta159 2.45", "H166": "N164 1.02"}, "bader_charges_e": {"Ta159": 2.53, "N164": -0.9, "H166": 0.46, "sum over the atoms from the gas": 0.07}, "gap_eV": {"r²SCAN+rVV10": 2.37, "HSE06-D3(BJ)": 3.33}, "dipole_e_Å": -0.26}, {"state": "the path's start", "is": "a minimum", "energy_eV": -0.58, "lengths_Å": {"Ta159–N164": 2.26, "N164–H166": 1.04, "Ta159–Cl161": 2.35, "H166–Cl161": 2.87, "H166–N150": 1.88}, "other_bonds_since_the_reactants": "N134–H139 formed, and N104–H139 parted"}, {"state": "saddle 1", "is": "a saddle", "energy_eV": 0.06, "lengths_Å": {"Ta159–N164": 2.13, "N164–H166": 1.44, "Ta159–Cl161": 2.41, "H166–Cl161": 2.77, "H166–N150": 1.21}, "angles_deg": {"H166–N164–Ta159": 113, "Cl161–Ta159–N164": 79}, "imaginary_wavenumber_per_cm": 696, "bonded_neighbours_Å": {"N150": "H153 1.02, H156 1.03, H166 1.21, Si91 1.81", "Ta159": "N134 1.97, N164 2.13, Cl160 2.37, Cl163 2.38, Cl162 2.39, Cl161 2.41", "Cl161": "Ta159 2.41", "N164": "H167 1.02, N165 1.45, Ta159 2.13", "H166": "N150 1.21"}, "bader_charges_e": {"N150": -1.59, "Ta159": 2.61, "Cl161": -0.63, "N164": -0.93, "H166": 0.51}, "gap_eV": {"r²SCAN+rVV10": 2.49, "HSE06-D3(BJ)": 3.37}, "dipole_e_Å": -0.74, "other_bonds_since_the_reactants": "N134–H139 formed, and N104–H139 parted"}, {"state": "intermediate 1", "is": "a minimum", "energy_eV": -0.35, "lengths_Å": {"Ta159–N164": 1.99, "N164–H166": 3.09, "Ta159–Cl161": 2.51, "H166–Cl161": 2.12, "H166–N150": 1.04}, "bonded_neighbours_Å": {"N150": "H153 1.02, H166 1.04, H156 1.05, Si91 1.83", "Ta159": "N164 1.99, N134 2.00, Cl160 2.37, Cl162 2.38, Cl163 2.41, Cl161 2.51", "Cl161": "Ta159 2.51", "N164": "H167 1.01, N165 1.42, Ta159 1.99", "H166": "N150 1.04"}, "bader_charges_e": {"N150": -1.57, "Ta159": 2.6, "Cl161": -0.68, "N164": -0.9, "H166": 0.53}, "gap_eV": {"r²SCAN+rVV10": 2.82, "HSE06-D3(BJ)": 3.74}, "dipole_e_Å": -0.9, "other_bonds_since_the_reactants": "N134–H139 formed, and N104–H139 parted"}, {"state": "saddle 2", "is": "a saddle", "energy_eV": 0.19, "lengths_Å": {"Ta159–N164": 1.97, "N164–H166": 2.97, "Ta159–Cl161": 3.64, "H166–Cl161": 1.86, "H166–N150": 1.09}, "angles_deg": {"H166–N164–Ta159": 104, "Cl161–Ta159–N164": 65}, "bonded_neighbours_Å": {"N150": "H153 1.02, H156 1.03, H166 1.09, Si91 1.81", "Ta159": "N164 1.97, N134 1.98, Cl160 2.32, Cl163 2.33, Cl162 2.35", "Cl161": "none", "N164": "H167 1.01, N165 1.42, Ta159 1.97", "H166": "N150 1.09"}, "bader_charges_e": {"N150": -1.59, "Ta159": 2.56, "Cl161": -0.75, "N164": -0.93, "H166": 0.54}, "gap_eV": {"r²SCAN+rVV10": 2.44, "HSE06-D3(BJ)": 3.34}, "dipole_e_Å": -0.83, "other_bonds_since_the_reactants": "N134–H139 formed, and N104–H139 parted"}, {"state": "the path's end", "is": "a minimum", "energy_eV": 0.14, "lengths_Å": {"Ta159–N164": 1.96, "N164–H166": 2.99, "Ta159–Cl161": 4.43, "H166–Cl161": 1.87, "H166–N150": 1.09}, "bonded_neighbours_Å": {"N150": "H156 1.02, H153 1.02, H166 1.09, Si91 1.81", "Ta159": "N164 1.96, N134 1.97, Cl163 2.30, Cl160 2.33, Cl162 2.36", "Cl161": "none", "N164": "H167 1.01, N165 1.42, Ta159 1.96", "H166": "N150 1.09"}, "bader_charges_e": {"N150": -1.58, "Ta159": 2.54, "Cl161": -0.77, "N164": -0.94, "H166": 0.54}, "gap_eV": {"r²SCAN+rVV10": 2.31, "HSE06-D3(BJ)": 3.21}, "dipole_e_Å": -0.82, "other_bonds_since_the_reactants": "N134–H139 formed, and N104–H139 parted"}, {"state": "the surface after the step", "is": "a minimum", "lengths_Å": {"Ta159–N164": 1.96}, "bonded_neighbours_Å": {"N150": "H156 1.01, H153 1.01, Si91 1.72", "Ta159": "N134 1.94, N164 1.96, Cl163 2.31, Cl160 2.32, Cl162 2.41", "N164": "H167 1.02, N165 1.42, Ta159 1.96"}, "bader_charges_e": {"N150": -1.67, "Ta159": 2.52, "N164": -0.94}, "gap_eV": {"r²SCAN+rVV10": 2.05, "HSE06-D3(BJ)": 2.91}, "band_edges_from_the_vacuum_eV": {"r²SCAN+rVV10": {"highest_filled": -5.35, "lowest_empty": -3.29}, "HSE06-D3(BJ)": {"highest_filled": -5.93, "lowest_empty": -3.02}}, "dipole_e_Å": -0.16, "other_bonds_since_the_reactants": "N134–H139 formed, and N104–H139 parted"}, {"state": "the leaving gas", "is": "a molecule of HCl", "lengths_Å": {"H166–Cl161": 1.28}, "stiff_vibrations_per_cm": [2973], "bonded_neighbours_Å": {"Cl161": "H166 1.28", "H166": "Cl161 1.28"}, "bader_charges_e": {"Cl161": -0.29, "H166": 0.29}, "homo_lumo_gap_eV": {"r²SCAN+rVV10": 7.8, "HSE06-D3(BJ)": 8.31}}]}, "structures": {"about": "Positions in Å of the reacting groups and the atoms that hold them, with the vacuum along +z. The slab is periodic in its plane, so two bonded atoms may be printed a cell apart. The minima and saddles are r²SCAN+rVV10's.", "the path's start": "Si91 1.16 5.15 13.02; N134 1.87 8.87 14.47; N150 0.20 5.16 14.46; H153 0.33 4.42 15.13; H156 -0.76 5.48 14.40; Ta159 1.84 8.89 16.43; Cl160 0.09 10.46 16.53; Cl161 3.10 6.91 16.51; Cl162 1.50 8.60 18.80; Cl163 3.61 10.36 16.80; N164 0.13 7.42 16.21; N165 -0.44 6.64 17.30; H166 0.42 6.70 15.52; H167 -0.67 7.87 15.74; H168 -0.61 7.31 18.04; H169 0.34 6.09 17.66", "saddle 1": "Si91 1.19 5.16 12.98; N134 1.99 8.84 14.42; N150 0.21 5.37 14.48; H153 0.37 4.62 15.15; H156 -0.79 5.45 14.25; Ta159 2.00 8.57 16.37; Cl160 1.56 10.89 16.56; Cl161 2.63 6.25 16.65; Cl162 1.24 8.55 18.64; Cl163 4.32 8.99 16.75; N164 0.18 7.58 15.90; N165 -0.76 6.97 16.82; H166 0.36 6.41 15.08; H167 -0.38 8.09 15.23; H168 -0.78 7.57 17.65; H169 -0.30 6.13 17.17", "saddle 2": "Si91 1.18 5.12 12.93; N134 1.99 8.91 14.43; N150 0.14 5.16 14.41; H153 -0.40 4.29 14.47; H156 -0.54 5.92 14.36; Ta159 2.09 8.73 16.40; Cl160 2.07 11.03 16.68; Cl161 1.95 5.11 16.73; Cl162 1.90 8.42 18.73; Cl163 4.23 7.83 16.35; N164 0.28 7.97 16.26; N165 -0.54 7.18 17.12; H166 0.77 5.20 15.30; H167 -0.15 7.98 15.34; H168 -0.57 7.67 18.02; H169 -0.01 6.32 17.31", "the path's end": "Si91 1.18 5.12 12.93; N134 1.99 8.93 14.44; N150 0.14 5.07 14.42; H153 -0.48 4.26 14.34; H156 -0.44 5.89 14.56; Ta159 2.09 8.72 16.40; Cl160 2.02 11.03 16.68; Cl161 1.88 4.30 16.69; Cl162 1.84 8.46 18.73; Cl163 4.10 7.62 16.37; N164 0.43 7.69 16.21; N165 -0.29 6.81 17.06; H166 0.78 4.86 15.29; H167 -0.07 7.81 15.34; H168 -0.39 7.26 17.96; H169 0.31 5.99 17.22"}, "notes_on_the_results": {"doubts": ["The path's start lies 0.44 eV above the adsorbed complex. No path up to it was converged, so a higher saddle may lie there. Or a much easier way may start from that complex.", "By the path's start, N104–H139 parted too. The equation doesn't show that, and the energies include it.", "This path's product lies 0.7 eV above the lowest that was found in r²SCAN+rVV10, so the rise to it is this path's alone, and the step's may be far lower."]}, "run_times": ["search for the lowest product with the learned potential PET-MAD and D3(BJ), 2 runs (165 to 169 atoms): 951 to 1,334 s each on 16 vCPUs (AMD EPYC, Intel Xeon).", "first guesses at the step's saddles with the learned potential PET-MAD and D3(BJ), 2 runs (165 to 169 atoms): 568 to 1,138 s each on 16 vCPUs (Intel Xeon).", "relaxations with a learned potential, and not DFT, 3 runs (163 to 169 atoms): 43 to 46 s each on one shared H100.", "checks of the proposed structures with the learned potential PET-MAD and D3(BJ), 3 runs (165 to 169 atoms): 49 to 592 s each on 8 vCPUs (AMD EPYC).", "search for the step's paths with the learned potential PET-MAD and D3(BJ) (169 atoms): 11,725 s on 16 vCPUs (AMD EPYC).", "searches for saddles and their ends with a learned potential, and not DFT, 3 runs (169 atoms): 25 to 478 s each on one shared H100.", "single points of a molecule or a capped cluster in HSE06-D3(BJ), ωB97M-V, r²SCAN+rVV10, in a triple-zeta basis, in PySCF, 7 runs (23 to 29 atoms): 317 to 531 s each on 16 vCPUs (AMD EPYC).", "single points of a molecule or a capped cluster in HSE06-D3(BJ), ωB97M-V, r²SCAN+rVV10, in a triple-zeta basis, in PySCF, 2 runs (2 to 6 atoms): 7 to 22 s each on 8 vCPUs (AMD EPYC)."]}